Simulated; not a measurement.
{"formula": "Ca19In8N7", "space_group": "Fm-3m", "property": "relaxed structure and formation energy", "method": {"name": "r²SCAN", "program": "dft", "known_error": "On compounds other than oxides and halides in our tests, it missed measured formation enthalpies by 0.06 eV per atom and volumes by 1.6% on average. Its competing phases and elements may have used any of our builds. Put on one zero, their energies agreed within 0.13 meV per atom in nine of ten, but about one magnetic run in fifty ended in another state."}, "notes": ["A learned potential took the relaxation's first steps, and DFT finished it. No distortion of lower symmetry was looked for, except any that an order of spins or orbitals brings, so the crystal may be unstable against one.", "The hull is built from a list of measured and predicted phases of these elements, in the same method. Most of those were relaxed by a learned potential and then loosely by DFT, which in a few left the potential's cell as it was.", "A label such as Ca1 counts that element's sites, in the structure's order.", "The formation energy is relative to fcc Ca, tetragonal In and N₂ molecules.", "Our list of phases has no other structure of this formula, so none was compared."], "caution": "Some of these results are doubtful; see the notes after them.", "structure": {"cell": {"a": 14.675}, "sites": [["Ca", "4a", 0, 0, 0], ["Ca", "24e", 0.3337, 0, 0], ["Ca", "48h", 0, 0.1635, 0.1635], ["In", "32f", 0.3246, 0.3246, 0.3246], ["N", "4b", 0.5, 0.5, 0.5], ["N", "24e", 0.174, 0, 0]], "relaxed_in": "r²SCAN", "before_relaxation": {"source": "a calculated one from the Materials Project", "space_group": "Fm-3m", "cell": {"a": 14.704}, "sites": [["Ca", "4a", 0, 0, 0], ["Ca", "24e", 0.3337, 0, 0], ["Ca", "48h", 0, 0.1637, 0.1637], ["In", "32f", 0.3247, 0.3247, 0.3247], ["N", "4b", 0.5, 0.5, 0.5], ["N", "24e", 0.1741, 0, 0]]}}, "values": {"formation_energy_eV_per_atom": -0.843, "energy_above_hull_meV_per_atom": 0, "cohesive_energy_eV_per_atom": 3.56, "band_gap_eV": 0.0, "states_at_fermi_level_per_eV_per_atom": 0.16, "unenhanced_sommerfeld_coefficient_mJ_per_K2_per_mol_of_atoms": 0.37, "density_g_per_cm3": 3.74, "volume_Å3_per_atom": 23.24, "magnetic_order": "ferromagnetic", "kind_of_order_is_decided_in_this_method": false, "net_moment_μB_per_formula_unit": 0.75, "dimensions_of_bonding": 3, "is_polar": false, "nearest_neighbours_Å": {"Ca–N": 2.34, "In–In": 3.1}, "neighbours": {"Ca1": "6 N at 2.55 Å [CaN₆ octahedron]", "Ca2": "2 N at 2.34 and 2.44 Å (180° apart), 8 Ca (4 at 3.45 and 4 at 3.46 Å) and 4 In at 3.64 Å", "Ca3": "2 N at 2.40 Å (97° apart), 7 Ca (5 at 3.39 and 2 at 3.46 Å) and 4 In at 3.50 Å", "In": "3 In at 3.10 Å and 9 Ca (6 at 3.50 and 3 at 3.64 Å) [cuboctahedron]", "N1": "6 Ca at 2.44 Å [NCa₆ octahedron]", "N2": "6 Ca (1 at 2.34, 4 at 2.40 and 1 at 2.55 Å) [NCa₆ octahedron, angles 86 to 94°]"}, "lowest_mixture_of_other_formulas": [{"formula": "Ca4In2N", "space_group": "I4_1/amd", "share_of_atoms": 0.618, "formation_energy_eV_per_atom": -0.797, "structure_is_from": "the Materials Project"}, {"formula": "Ca2InN", "space_group": "Cmcm", "share_of_atoms": 0.235, "formation_energy_eV_per_atom": -0.838, "structure_is_from": "the Materials Project"}, {"formula": "Ca3N2", "space_group": "Ia-3", "share_of_atoms": 0.147, "formation_energy_eV_per_atom": -0.953, "structure_is_from": "the Materials Project"}], "energy_above_that_mixture_meV_per_atom": -14}, "notes_on_the_results": {"notes": ["The states at the Fermi level are averaged over about 0.1 eV. Its bands overlap so little that this average may be what gives it most of them, so they and the Sommerfeld coefficient are only rough.", "Through its 6 N, Ca1 shares edges with 12 Ca, and corners with 6 Ca (Ca–N–Ca 180°). Through its 2 N, Ca2 shares corners with 10 Ca (Ca–N–Ca 90 to 180°). Through its 2 N, Ca3 shares an edge with 1 Ca, and corners with 8 Ca (Ca–N–Ca 90 to 173°). That count leaves out In.", "The relaxed crystal is itself among the listed phases, one from the Materials Project, and the Materials Project or the COD lists a sample in its space group.", "The magnetic order is undecided, since no order with opposed spins was tried. DFT often gives a metal weak moments that the real one lacks, so this one's may not be real.", "It has no gap, as the valence and conduction bands overlap, by at least 0.11 eV.", "Its bands, in r²SCAN, touch or overlap only slightly, and that functional can close a real gap."]}, "run_times": {"relaxation_and_ground_state": ["The learned potential PET-MAD, first guess at the structure, which DFT may not use (34 atoms): 18 s on 4 vCPUs (AMD EPYC).", "r²SCAN single point, 2 runs (34 atoms): 21 s (4×4×4 k-mesh, light settings) and 33 s (16 k-points, spin-polarised) on 4 vCPUs (AMD EPYC).", "r²SCAN single point, 3 runs (34 atoms, spin-polarised): from 20 s (4×4×4 k-mesh, light settings) to 27 s (5×5×5 k-mesh) on 16 vCPUs (AMD EPYC), summing to 73 s.", "r²SCAN relaxation (34 atoms, 4×4×4 k-mesh, spin-polarised, 4 steps): 34 s on 16 vCPUs (AMD EPYC).", "r²SCAN single point with band energies, 3 runs (34 atoms, 5×5×5 k-mesh, spin-polarised): from 44 s (bands at 13 k-points) to 70 s (bands at 45 k-points) on 16 vCPUs (AMD EPYC), summing to 3.0 min.", "Together these used 82 vCPU-minutes."]}}